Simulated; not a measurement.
{"material": "amorphous P₀.₈Al₀.₂O₁.₆₇N₀.₄₂ on GaN", "family": "amorphous insulators on GaN and silicon carbide", "design": {"channel": "GaN", "host": "P", "guest": "Al", "share": 0.2, "nitrogen": 0.2}, "what": "one periodic stack of amorphous P₀.₈Al₀.₂O₁.₆₇N₀.₄₂ and GaN(0001), with two interfaces", "formula": "Al8Ga120H18N138O74P32", "method": "Quenched from the melt with the learned potential PET-MAD, and partly relaxed in r²SCAN with the channel's inner planes held. The barriers use this stack's line-up, HSE06 edges for the channel, and dielectric-dependent PBE0 edges for the vibrating glass. The channel is two mirrored halves, whose backs are capped with hydrogen and face each other across a gap.", "check_against_measurements": {"summary": "Barriers for holes were compared with 18 photoemission values from three groups, mostly of simple oxides on GaN. A change of insulator within one group's values was 0.63 eV off, against 1.03 eV for predicting no change, but among the metal oxides alone it was hardly better than predicting no change. Barriers for electrons failed the same check (1.6 eV off, no better than no change), and oxynitrides, the interface's own dipole and the other properties are unchecked.", "properties": {"barrier for holes": {"bar": "missed, with an error in a change of 0.63 eV, where 0.5 was allowed and predicting no change gives 1.03", "least_change_taken_as_resolved": "0.65 eV"}}, "failed": {"barrier for electrons": "an error in a change of 1.63 eV, against a bar of 0.50 and 1.60 for predicting no change"}}, "known_limit": "Against 12 measured cases on GaN and SiC, ten of this method's conduction edges were within about 0.8 eV, as often high as low. MgO's was about 3 eV too low, and that of an oxide of Al and Ti 1.5 eV too high. So a change in the barrier for electrons between insulators was no better than predicting none.", "caveats": ["By our own rule, a cell is partly crystallised if its cations' strongest Bragg peak is over half a perfect crystal's. Glassy ones have 0.15 to 0.4 of it, and some lie between.", "The hybrid's gaps of these glasses can miss those of real films by about 2 eV either way. Silica's is 9.9 eV against a measured 8.9 (Afanas'ev and Stesmans, 2000), and MgO's barriers on GaN are 2.3 eV for holes and 0.1 for electrons, against a measured 1.2 and 2.8 (Supardan and colleagues, 2019)."], "quench_ps": 13.8, "partly_crystallised": false, "strongest_bragg_peak_of_the_cations": 0.169, "barriers_ev": {"electrons": null, "holes": null}, "r2scan_gap_at_one_k_point_ev": 0.165, "largest_force_left_ev_angstrom": 0.427, "structure_from_learned_potential": {"lattice_angstrom": [[9.567, 5.524, 0.0], [-9.567, 5.524, 0.0], [0.0, 0.0, 48.658]], "sites_fractional": [["Ga", 0.0017, 0.5088, 0.5761], ["Ga", 0.1669, 0.8388, 0.5738], ["Ga", 0.001, 0.0063, 0.5744], ["Ga", 0.1599, 0.3394, 0.5791], ["Ga", 0.3319, 0.6684, 0.5762], ["Ga", 0.3358, 0.1705, 0.575], ["Ga", 0.4946, 0.4946, 0.5773], ["Ga", 0.6701, 0.8391, 0.5767], ["Ga", 0.5001, 0.0035, 0.5717], ["Ga", 0.6668, 0.3398, 0.577], ["Ga", 0.8338, 0.6744, 0.578], ["Ga", 0.839, 0.1781, 0.5773], ["N", 0.1709, 0.675, 0.5626], ["N", 0.3352, 0.004, 0.5616], ["N", 0.1691, 0.1748, 0.5647], ["N", 0.3308, 0.5003, 0.5647], ["N", 0.503, 0.8373, 0.5636], ["N", 0.5005, 0.3351, 0.5621], ["N", 0.662, 0.6667, 0.565], ["N", 0.8326, 0.0077, 0.5632], ["N", 0.6675, 0.1716, 0.5646], ["N", 0.8311, 0.5076, 0.5642], ["N", 0.9989, 0.8367, 0.5627], ["N", 0.0004, 0.3391, 0.5619], ["Ga", 0.1669, 0.6669, 0.5228], ["Ga", 0.333, 0.0006, 0.5218], ["Ga", 0.1671, 0.1689, 0.5236], ["Ga", 0.3324, 0.4988, 0.524], ["Ga", 0.5006, 0.8328, 0.5228], ["Ga", 0.5006, 0.3339, 0.5227], ["Ga", 0.6659, 0.6659, 0.5239], ["Ga", 0.8328, 0.0015, 0.5231], ["Ga", 0.6687, 0.1689, 0.5232], ["Ga", 0.8333, 0.5013, 0.5237], ["Ga", 0.999, 0.8329, 0.5227], ["Ga", 0.0006, 0.334, 0.523], ["N", 0.0, 0.5, 0.5101], ["N", 0.1667, 0.8333, 0.5101], ["N", 0.0, 0.0, 0.5101], ["N", 0.1667, 0.3333, 0.5101], ["N", 0.3333, 0.6667, 0.5101], ["N", 0.3333, 0.1667, 0.5101], ["N", 0.5, 0.5, 0.5101], ["N", 0.6667, 0.8333, 0.5101], ["N", 0.5, 0.0, 0.5101], ["N", 0.6667, 0.3333, 0.5101], ["N", 0.8333, 0.6667, 0.5101], ["N", 0.8333, 0.1667, 0.5101], ["Ga", 0.0, 0.5, 0.4699], ["Ga", 0.1667, 0.8333, 0.4699], ["Ga", 0.0, 0.0, 0.4699], ["Ga", 0.1667, 0.3333, 0.4699], ["Ga", 0.3333, 0.6667, 0.4699], ["Ga", 0.3333, 0.1667, 0.4699], ["Ga", 0.5, 0.5, 0.4699], ["Ga", 0.6667, 0.8333, 0.4699], ["Ga", 0.5, 0.0, 0.4699], ["Ga", 0.6667, 0.3333, 0.4699], ["Ga", 0.8333, 0.6667, 0.4699], ["Ga", 0.8333, 0.1667, 0.4699], ["N", 0.1667, 0.6667, 0.4567], ["N", 0.3333, 1.0, 0.4567], ["N", 0.1667, 0.1667, 0.4567], ["N", 0.3333, 0.5, 0.4567], ["N", 0.5, 0.8333, 0.4567], ["N", 0.5, 0.3333, 0.4567], ["N", 0.6667, 0.6667, 0.4567], ["N", 0.8333, 1.0, 0.4567], ["N", 0.6667, 0.1667, 0.4567], ["N", 0.8333, 0.5, 0.4567], ["N", 0.0, 0.8333, 0.4567], ["N", 1.0, 0.3333, 0.4567], ["Ga", 0.1667, 0.6667, 0.4165], ["Ga", 0.3333, 1.0, 0.4165], ["Ga", 0.1667, 0.1667, 0.4165], ["Ga", 0.3333, 0.5, 0.4165], ["Ga", 0.5, 0.8333, 0.4165], ["Ga", 0.5, 0.3333, 0.4165], ["Ga", 0.6667, 0.6667, 0.4165], ["Ga", 0.8333, 1.0, 0.4165], ["Ga", 0.6667, 0.1667, 0.4165], ["Ga", 0.8333, 0.5, 0.4165], ["Ga", 0.0, 0.8333, 0.4165], ["Ga", 1.0, 0.3333, 0.4165], ["N", 0.0, 0.5, 0.4033], ["N", 0.1667, 0.8333, 0.4033], ["N", 0.0, 0.0, 0.4033], ["N", 0.1667, 0.3333, 0.4033], ["N", 0.3333, 0.6667, 0.4033], ["N", 0.3333, 0.1667, 0.4033], ["N", 0.5, 0.5, 0.4033], ["N", 0.6667, 0.8333, 0.4033], ["N", 0.5, 0.0, 0.4033], ["N", 0.6667, 0.3333, 0.4033], ["N", 0.8333, 0.6667, 0.4033], ["N", 0.8333, 0.1667, 0.4033], ["Ga", 0.0, 0.5, 0.3631], ["Ga", 0.1667, 0.8333, 0.3631], ["Ga", 0.0, 0.0, 0.3631], ["Ga", 0.1667, 0.3333, 0.3631], ["Ga", 0.3333, 0.6667, 0.3631], ["Ga", 0.3333, 0.1667, 0.3631], ["Ga", 0.5, 0.5, 0.3631], ["Ga", 0.6667, 0.8333, 0.3631], ["Ga", 0.5, 0.0, 0.3631], ["Ga", 0.6667, 0.3333, 0.3631], ["Ga", 0.8333, 0.6667, 0.3631], ["Ga", 0.8333, 0.1667, 0.3631], ["N", 0.1667, 0.6667, 0.35], ["N", 0.3333, 1.0, 0.35], ["N", 0.1667, 0.1667, 0.35], ["N", 0.3333, 0.5, 0.35], ["N", 0.5, 0.8333, 0.35], ["N", 0.5, 0.3333, 0.35], ["N", 0.6667, 0.6667, 0.35], ["N", 0.8333, 1.0, 0.35], ["N", 0.6667, 0.1667, 0.35], ["N", 0.8333, 0.5, 0.35], ["N", 0.0, 0.8333, 0.35], ["N", 1.0, 0.3333, 0.35], ["H", 0.3333, 1.0, 0.329], ["H", 0.1667, 0.1667, 0.329], ["H", 0.3333, 0.5, 0.329], ["H", 0.5, 0.8333, 0.329], ["H", 0.6667, 0.6667, 0.329], ["H", 0.6667, 0.1667, 0.329], ["H", 0.8333, 0.5, 0.329], ["H", 0.0, 0.8333, 0.329], ["H", 1.0, 0.3333, 0.329], ["Ga", 0.0109, 0.5064, 0.0002], ["Ga", 0.1695, 0.8327, 0.9998], ["Ga", 0.0006, 0.9986, 0.0016], ["Ga", 0.1652, 0.3286, 0.0066], ["Ga", 0.351, 0.6666, 0.9974], ["Ga", 0.3396, 0.176, 0.9978], ["Ga", 0.5001, 0.5101, 0.9982], ["Ga", 0.672, 0.8358, 0.0036], ["Ga", 0.4986, 0.9984, 0.9991], ["Ga", 0.665, 0.3302, 0.0005], ["Ga", 0.8348, 0.665, 0.0008], ["Ga", 0.8319, 0.1639, 0.0024], ["N", 0.1812, 0.6706, 0.0126], ["N", 0.3338, 0.0042, 0.0117], ["N", 0.1681, 0.1637, 0.0134], ["N", 0.3295, 0.4952, 0.0139], ["N", 0.5034, 0.835, 0.0134], ["N", 0.5058, 0.3448, 0.0132], ["N", 0.6699, 0.667, 0.0137], ["N", 0.8378, 0.002, 0.0156], ["N", 0.6653, 0.1636, 0.0133], ["N", 0.8381, 0.4974, 0.0121], ["N", 0.002, 0.8324, 0.013], ["N", 0.9997, 0.3337, 0.0129], ["Ga", 0.1698, 0.6679, 0.0529], ["Ga", 0.3336, 0.0009, 0.0525], ["Ga", 0.1676, 0.1649, 0.0541], ["Ga", 0.3348, 0.5015, 0.0541], ["Ga", 0.4994, 0.8335, 0.0535], ["Ga", 0.5006, 0.3353, 0.0529], ["Ga", 0.6666, 0.6656, 0.0537], ["Ga", 0.834, 0.0001, 0.0548], ["Ga", 0.6654, 0.1657, 0.0535], ["Ga", 0.8335, 0.4992, 0.053], ["Ga", 0.0004, 0.8329, 0.0534], ["Ga", 0.9989, 0.3338, 0.0542], ["N", 0.0, 0.5, 0.0665], ["N", 0.1667, 0.8333, 0.0665], ["N", 0.0, 0.0, 0.0665], ["N", 0.1667, 0.3333, 0.0665], ["N", 0.3333, 0.6667, 0.0665], ["N", 0.3333, 0.1667, 0.0665], ["N", 0.5, 0.5, 0.0665], ["N", 0.6667, 0.8333, 0.0665], ["N", 0.5, 0.0, 0.0665], ["N", 0.6667, 0.3333, 0.0665], ["N", 0.8333, 0.6667, 0.0665], ["N", 0.8333, 0.1667, 0.0665], ["Ga", 0.0, 0.5, 0.1068], ["Ga", 0.1667, 0.8333, 0.1068], ["Ga", 0.0, 0.0, 0.1068], ["Ga", 0.1667, 0.3333, 0.1068], ["Ga", 0.3333, 0.6667, 0.1068], ["Ga", 0.3333, 0.1667, 0.1068], ["Ga", 0.5, 0.5, 0.1068], ["Ga", 0.6667, 0.8333, 0.1068], ["Ga", 0.5, 0.0, 0.1068], ["Ga", 0.6667, 0.3333, 0.1068], ["Ga", 0.8333, 0.6667, 0.1068], ["Ga", 0.8333, 0.1667, 0.1068], ["N", 0.1667, 0.6667, 0.1199], ["N", 0.3333, 1.0, 0.1199], ["N", 0.1667, 0.1667, 0.1199], ["N", 0.3333, 0.5, 0.1199], ["N", 0.5, 0.8333, 0.1199], ["N", 0.5, 0.3333, 0.1199], ["N", 0.6667, 0.6667, 0.1199], ["N", 0.8333, 1.0, 0.1199], ["N", 0.6667, 0.1667, 0.1199], ["N", 0.8333, 0.5, 0.1199], ["N", 0.0, 0.8333, 0.1199], ["N", 1.0, 0.3333, 0.1199], ["Ga", 0.1667, 0.6667, 0.1601], ["Ga", 0.3333, 1.0, 0.1601], ["Ga", 0.1667, 0.1667, 0.1601], ["Ga", 0.3333, 0.5, 0.1601], ["Ga", 0.5, 0.8333, 0.1601], ["Ga", 0.5, 0.3333, 0.1601], ["Ga", 0.6667, 0.6667, 0.1601], ["Ga", 0.8333, 1.0, 0.1601], ["Ga", 0.6667, 0.1667, 0.1601], ["Ga", 0.8333, 0.5, 0.1601], ["Ga", 0.0, 0.8333, 0.1601], ["Ga", 1.0, 0.3333, 0.1601], ["N", 0.0, 0.5, 0.1733], ["N", 0.1667, 0.8333, 0.1733], ["N", 0.0, 0.0, 0.1733], ["N", 0.1667, 0.3333, 0.1733], ["N", 0.3333, 0.6667, 0.1733], ["N", 0.3333, 0.1667, 0.1733], ["N", 0.5, 0.5, 0.1733], ["N", 0.6667, 0.8333, 0.1733], ["N", 0.5, 0.0, 0.1733], ["N", 0.6667, 0.3333, 0.1733], ["N", 0.8333, 0.6667, 0.1733], ["N", 0.8333, 0.1667, 0.1733], ["Ga", 0.0, 0.5, 0.2135], ["Ga", 0.1667, 0.8333, 0.2135], ["Ga", 0.0, 0.0, 0.2135], ["Ga", 0.1667, 0.3333, 0.2135], ["Ga", 0.3333, 0.6667, 0.2135], ["Ga", 0.3333, 0.1667, 0.2135], ["Ga", 0.5, 0.5, 0.2135], ["Ga", 0.6667, 0.8333, 0.2135], ["Ga", 0.5, 0.0, 0.2135], ["Ga", 0.6667, 0.3333, 0.2135], ["Ga", 0.8333, 0.6667, 0.2135], ["Ga", 0.8333, 0.1667, 0.2135], ["N", 0.1667, 0.6667, 0.2267], ["N", 0.3333, 1.0, 0.2267], ["N", 0.1667, 0.1667, 0.2267], ["N", 0.3333, 0.5, 0.2267], ["N", 0.5, 0.8333, 0.2267], ["N", 0.5, 0.3333, 0.2267], ["N", 0.6667, 0.6667, 0.2267], ["N", 0.8333, 1.0, 0.2267], ["N", 0.6667, 0.1667, 0.2267], ["N", 0.8333, 0.5, 0.2267], ["N", 0.0, 0.8333, 0.2267], ["N", 1.0, 0.3333, 0.2267], ["H", 0.3333, 1.0, 0.2476], ["H", 0.1667, 0.1667, 0.2476], ["H", 0.3333, 0.5, 0.2476], ["H", 0.5, 0.8333, 0.2476], ["H", 0.6667, 0.6667, 0.2476], ["H", 0.6667, 0.1667, 0.2476], ["H", 0.8333, 0.5, 0.2476], ["H", 0.0, 0.8333, 0.2476], ["H", 1.0, 0.3333, 0.2476], ["N", 0.527, 0.7666, 0.7837], ["O", 0.5614, 0.9357, 0.7332], ["Al", 0.0031, 0.7298, 0.7052], ["O", 0.8919, 0.288, 0.7862], ["P", 0.5669, 0.9113, 0.7948], ["P", 0.7246, 0.2426, 0.8772], ["O", 0.7171, 0.8746, 0.9653], ["O", 0.6236, 0.1735, 0.7491], ["N", 0.3493, 0.1883, 0.8767], ["O", 0.8109, 0.132, 0.7296], ["P", 0.2165, 0.3625, 0.7583], ["P", 0.6758, 0.513, 0.804], ["N", 0.3683, 0.1588, 0.6142], ["P", 0.5063, 0.2908, 0.9493], ["P", 0.3001, 0.0079, 0.6283], ["O", 0.0775, 0.6467, 0.9186], ["P", 0.7634, 0.0665, 0.8422], ["O", 0.8395, 0.1397, 0.9647], ["O", 0.0218, 0.5362, 0.7689], ["P", 0.1307, 0.6685, 0.9474], ["N", 0.2049, 0.5584, 0.6716], ["O", 0.1146, 0.3408, 0.6166], ["P", 0.8471, 0.8678, 0.6243], ["N", 0.7521, 0.1987, 0.8475], ["P", 0.0206, 0.4198, 0.7904], ["O", 0.1603, 0.4262, 0.7813], ["O", 0.64, 0.952, 0.8241], ["N", 0.2674, 0.9837, 0.6586], ["O", 0.2942, 0.7152, 0.9487], ["P", 0.8783, 0.7005, 0.8457], ["P", 0.8507, 0.9013, 0.6882], ["O", 0.7527, 0.5598, 0.8323], ["O", 0.9663, 0.3672, 0.6564], ["O", 0.6213, 0.2717, 0.9638], ["O", 0.5468, 0.3473, 0.7551], ["O", 0.9799, 0.0148, 0.9638], ["O", 0.8912, 0.656, 0.8743], ["P", 0.4199, 0.8761, 0.9349], ["Al", 0.5789, 0.735, 0.9431], ["O", 0.5829, 0.4627, 0.9501], ["O", 0.3469, 0.9255, 0.9173], ["O", 0.888, 0.7905, 0.6975], ["Al", 0.4603, 0.5529, 0.7207], ["N", 0.606, 0.3009, 0.705], ["P", 0.8953, 0.5494, 0.7587], ["O", 0.071, 0.5629, 0.8678], ["O", 0.4512, 0.6298, 0.6892], ["O", 0.7002, 0.0317, 0.7754], ["O", 0.7969, 0.4172, 0.7413], ["O", 0.0177, 0.3645, 0.7038], ["N", 0.4599, 0.9642, 0.7961], ["O", 0.4743, 0.6328, 0.9713], ["O", 0.1874, 0.8923, 0.6109], ["O", 0.4194, 0.8087, 0.663], ["O", 0.3171, 0.2059, 0.8227], ["P", 0.6823, 0.0718, 0.7464], ["P", 0.1654, 0.5647, 0.8451], ["Al", 0.9442, 0.5523, 0.8931], ["O", 0.1978, 0.866, 0.7908], ["O", 0.12, 0.7835, 0.9631], ["O", 0.6333, 0.3378, 0.6146], ["P", 0.4065, 0.8913, 0.7225], ["O", 0.4502, 0.4091, 0.7042], ["Al", 0.4238, 0.273, 0.7878], ["N", 0.5928, 0.578, 0.793], ["O", 0.25, 0.7168, 0.8341], ["N", 0.0133, 0.5132, 0.6133], ["O", 0.8345, 0.0072, 0.923], ["O", 0.3255, 0.161, 0.6973], ["O", 0.4616, 0.4253, 0.614], ["P", 0.4947, 0.3067, 0.8884], ["O", 0.8977, 0.0734, 0.8284], ["O", 0.4377, 0.9565, 0.6221], ["P", 0.3402, 0.6701, 0.6859], ["O", 0.3259, 0.8908, 0.7492], ["O", 0.5282, 0.4519, 0.8892], ["N", 0.5339, 0.8409, 0.9217], ["O", 0.9673, 0.0528, 0.6966], ["O", 0.4805, 0.9566, 0.9623], ["Al", 0.6887, 0.976, 0.9021], ["O", 0.5875, 0.3548, 0.8066], ["P", 0.4071, 0.809, 0.6319], ["N", 0.3226, 0.7362, 0.7131], ["P", 0.9915, 0.3708, 0.6234], ["O", 0.5108, 0.2527, 0.9185], ["N", 0.3588, 0.2287, 0.9616], ["O", 0.8398, 0.7303, 0.6154], ["P", 0.0482, 0.4731, 0.6809], ["N", 0.3664, 0.684, 0.6144], ["O", 0.3607, 0.1046, 0.7737], ["Al", 0.9799, 0.1961, 0.7157], ["O", 0.298, 0.48, 0.7382], ["O", 0.664, 0.1201, 0.8976], ["O", 0.709, 0.8622, 0.6152], ["O", 0.3042, 0.3185, 0.7741], ["O", 0.0935, 0.2402, 0.744], ["O", 0.8489, 0.3665, 0.89], ["P", 0.6346, 0.7137, 0.7735], ["N", 0.7794, 0.9868, 0.8692], ["P", 0.6312, 0.3122, 0.7362], ["P", 0.4955, 0.3177, 0.6271], ["O", 0.0589, 0.0507, 0.8632], ["O", 0.2403, 0.4883, 0.8476], ["O", 0.8161, 0.5526, 0.7841], ["O", 0.8729, 0.8955, 0.6552], ["O", 0.6092, 0.2853, 0.8718], ["O", 0.9552, 0.6736, 0.7402], ["O", 0.0022, 0.7272, 0.8279], ["O", 0.785, 0.8198, 0.7734], ["O", 0.7989, 0.5295, 0.9196], ["P", 0.2938, 0.0068, 0.6905], ["N", 0.4275, 0.0054, 0.7014], ["O", 0.159, 0.8959, 0.7045], ["O", 0.0466, 0.4892, 0.8185], ["O", 0.5863, 0.651, 0.7439], ["N", 0.8401, 0.8175, 0.8441], ["O", 0.6851, 0.684, 0.9258], ["P", 0.2851, 0.1253, 0.849], ["O", 0.7091, 0.873, 0.6938], ["O", 0.8561, 0.2315, 0.6142], ["N", 0.4931, 0.3131, 0.6587], ["O", 0.0571, 0.5272, 0.963], ["O", 0.9924, 0.573, 0.6894], ["O", 0.9761, 0.9944, 0.6119], ["Al", 0.1812, 0.8217, 0.8256], ["P", 0.8489, 0.0146, 0.9537], ["P", 0.9098, 0.9737, 0.8532], ["O", 0.2453, 0.9746, 0.8452], ["P", 0.4771, 0.3029, 0.6903], ["O", 0.8206, 0.6564, 0.9633], ["P", 0.3411, 0.9609, 0.7785], ["P", 0.7314, 0.5857, 0.9378]]}, "structure_after_r2scan": {"lattice_angstrom": [[9.567, 5.524, 0.0], [-9.567, 5.524, 0.0], [0.0, 0.0, 48.658]], "sites_fractional": [["Ga", 0.9992, 0.5046, 0.5769], ["Ga", 0.1659, 0.8363, 0.5741], ["Ga", 0.9983, 0.0026, 0.5748], ["Ga", 0.1572, 0.3359, 0.5795], ["Ga", 0.3312, 0.6644, 0.577], ["Ga", 0.3329, 0.1665, 0.5752], ["Ga", 0.4927, 0.4913, 0.5778], ["Ga", 0.6686, 0.8351, 0.5769], ["Ga", 0.4972, 0.9953, 0.576], ["Ga", 0.6635, 0.3341, 0.5773], ["Ga", 0.8322, 0.6704, 0.5779], ["Ga", 0.8361, 0.1747, 0.5776], ["N", 0.1691, 0.6716, 0.5631], ["N", 0.3357, 0.0009, 0.5624], ["N", 0.1663, 0.1712, 0.5648], ["N", 0.3289, 0.4959, 0.5646], ["N", 0.502, 0.833, 0.5637], ["N", 0.4979, 0.3315, 0.5622], ["N", 0.6604, 0.6631, 0.5649], ["N", 0.8311, 0.0046, 0.5633], ["N", 0.6632, 0.1655, 0.5651], ["N", 0.8282, 0.5031, 0.5642], ["N", 0.9979, 0.8341, 0.5626], ["N", 0.9982, 0.3357, 0.5619], ["Ga", 0.1668, 0.6666, 0.5233], ["Ga", 0.3342, 0.0004, 0.5226], ["Ga", 0.1667, 0.1687, 0.5239], ["Ga", 0.3322, 0.4984, 0.5242], ["Ga", 0.5004, 0.8332, 0.5234], ["Ga", 0.5003, 0.3337, 0.523], ["Ga", 0.6656, 0.6655, 0.5241], ["Ga", 0.8327, 0.0014, 0.5234], ["Ga", 0.6668, 0.1668, 0.524], ["Ga", 0.8327, 0.5006, 0.524], ["Ga", 0.999, 0.8327, 0.5229], ["Ga", 0.0003, 0.3335, 0.5232], ["N", 0.0, 0.5, 0.5101], ["N", 0.1667, 0.8333, 0.5101], ["N", 0.0, 0.0, 0.5101], ["N", 0.1667, 0.3333, 0.5101], ["N", 0.3333, 0.6667, 0.5101], ["N", 0.3333, 0.1667, 0.5101], ["N", 0.5, 0.5, 0.5101], ["N", 0.6667, 0.8333, 0.5101], ["N", 0.5, 0.0, 0.5101], ["N", 0.6667, 0.3333, 0.5101], ["N", 0.8333, 0.6667, 0.5101], ["N", 0.8333, 0.1667, 0.5101], ["Ga", 0.0, 0.5, 0.4699], ["Ga", 0.1667, 0.8333, 0.4699], ["Ga", 0.0, 0.0, 0.4699], ["Ga", 0.1667, 0.3333, 0.4699], ["Ga", 0.3333, 0.6667, 0.4699], ["Ga", 0.3333, 0.1667, 0.4699], ["Ga", 0.5, 0.5, 0.4699], ["Ga", 0.6667, 0.8333, 0.4699], ["Ga", 0.5, 0.0, 0.4699], ["Ga", 0.6667, 0.3333, 0.4699], ["Ga", 0.8333, 0.6667, 0.4699], ["Ga", 0.8333, 0.1667, 0.4699], ["N", 0.1667, 0.6667, 0.4567], ["N", 0.3333, 1.0, 0.4567], ["N", 0.1667, 0.1667, 0.4567], ["N", 0.3333, 0.5, 0.4567], ["N", 0.5, 0.8333, 0.4567], ["N", 0.5, 0.3333, 0.4567], ["N", 0.6667, 0.6667, 0.4567], ["N", 0.8333, 1.0, 0.4567], ["N", 0.6667, 0.1667, 0.4567], ["N", 0.8333, 0.5, 0.4567], ["N", 0.0, 0.8333, 0.4567], ["N", 1.0, 0.3333, 0.4567], ["Ga", 0.1667, 0.6667, 0.4165], ["Ga", 0.3333, 1.0, 0.4165], ["Ga", 0.1667, 0.1667, 0.4165], ["Ga", 0.3333, 0.5, 0.4165], ["Ga", 0.5, 0.8333, 0.4165], ["Ga", 0.5, 0.3333, 0.4165], ["Ga", 0.6667, 0.6667, 0.4165], ["Ga", 0.8333, 1.0, 0.4165], ["Ga", 0.6667, 0.1667, 0.4165], ["Ga", 0.8333, 0.5, 0.4165], ["Ga", 0.0, 0.8333, 0.4165], ["Ga", 1.0, 0.3333, 0.4165], ["N", 0.0, 0.5, 0.4033], ["N", 0.1667, 0.8333, 0.4033], ["N", 0.0, 0.0, 0.4033], ["N", 0.1667, 0.3333, 0.4033], ["N", 0.3333, 0.6667, 0.4033], ["N", 0.3333, 0.1667, 0.4033], ["N", 0.5, 0.5, 0.4033], ["N", 0.6667, 0.8333, 0.4033], ["N", 0.5, 0.0, 0.4033], ["N", 0.6667, 0.3333, 0.4033], ["N", 0.8333, 0.6667, 0.4033], ["N", 0.8333, 0.1667, 0.4033], ["Ga", 0.0, 0.5, 0.3631], ["Ga", 0.1667, 0.8333, 0.3631], ["Ga", 0.0, 0.0, 0.3631], ["Ga", 0.1667, 0.3333, 0.3631], ["Ga", 0.3333, 0.6667, 0.3631], ["Ga", 0.3333, 0.1667, 0.3631], ["Ga", 0.5, 0.5, 0.3631], ["Ga", 0.6667, 0.8333, 0.3631], ["Ga", 0.5, 0.0, 0.3631], ["Ga", 0.6667, 0.3333, 0.3631], ["Ga", 0.8333, 0.6667, 0.3631], ["Ga", 0.8333, 0.1667, 0.3631], ["N", 0.1667, 0.6667, 0.35], ["N", 0.3333, 1.0, 0.35], ["N", 0.1667, 0.1667, 0.35], ["N", 0.3333, 0.5, 0.35], ["N", 0.5, 0.8333, 0.35], ["N", 0.5, 0.3333, 0.35], ["N", 0.6667, 0.6667, 0.35], ["N", 0.8333, 1.0, 0.35], ["N", 0.6667, 0.1667, 0.35], ["N", 0.8333, 0.5, 0.35], ["N", 0.0, 0.8333, 0.35], ["N", 1.0, 0.3333, 0.35], ["H", 0.3333, 1.0, 0.329], ["H", 0.1667, 0.1667, 0.329], ["H", 0.3333, 0.5, 0.329], ["H", 0.5, 0.8333, 0.329], ["H", 0.6667, 0.6667, 0.329], ["H", 0.6667, 0.1667, 0.329], ["H", 0.8333, 0.5, 0.329], ["H", 0.0, 0.8333, 0.329], ["H", 1.0, 0.3333, 0.329], ["Ga", 0.0092, 0.5039, 0.9995], ["Ga", 0.1673, 0.829, 0.9989], ["Ga", 0.9991, 0.996, 0.0014], ["Ga", 0.165, 0.3269, 0.0056], ["Ga", 0.3498, 0.6645, 0.9971], ["Ga", 0.3371, 0.1734, 0.9975], ["Ga", 0.4979, 0.5064, 0.9978], ["Ga", 0.6697, 0.8325, 0.0031], ["Ga", 0.4974, 0.9956, 0.9981], ["Ga", 0.6614, 0.3264, 0.9996], ["Ga", 0.8321, 0.6617, 0.0003], ["Ga", 0.8308, 0.1612, 0.0016], ["N", 0.1794, 0.668, 0.0124], ["N", 0.3325, 0.001, 0.0112], ["N", 0.1661, 0.1615, 0.0135], ["N", 0.3285, 0.4934, 0.0138], ["N", 0.5023, 0.833, 0.0134], ["N", 0.5044, 0.3423, 0.0132], ["N", 0.6682, 0.6645, 0.0138], ["N", 0.836, 0.9993, 0.0154], ["N", 0.6642, 0.1611, 0.0128], ["N", 0.8359, 0.4944, 0.0117], ["N", 0.0003, 0.8292, 0.0127], ["N", 0.9987, 0.3314, 0.0126], ["Ga", 0.1697, 0.6677, 0.0525], ["Ga", 0.3333, 0.0003, 0.0521], ["Ga", 0.1674, 0.1649, 0.0539], ["Ga", 0.3345, 0.5011, 0.0539], ["Ga", 0.4994, 0.8334, 0.0532], ["Ga", 0.5007, 0.3354, 0.0527], ["Ga", 0.6665, 0.6654, 0.0535], ["Ga", 0.8337, 0.9998, 0.0545], ["Ga", 0.6652, 0.1654, 0.0531], ["Ga", 0.833, 0.4986, 0.0526], ["Ga", 0.0001, 0.8324, 0.0531], ["Ga", 0.9989, 0.3335, 0.0537], ["N", 0.0, 0.5, 0.0665], ["N", 0.1667, 0.8333, 0.0665], ["N", 0.0, 0.0, 0.0665], ["N", 0.1667, 0.3333, 0.0665], ["N", 0.3333, 0.6667, 0.0665], ["N", 0.3333, 0.1667, 0.0665], ["N", 0.5, 0.5, 0.0665], ["N", 0.6667, 0.8333, 0.0665], ["N", 0.5, 0.0, 0.0665], ["N", 0.6667, 0.3333, 0.0665], ["N", 0.8333, 0.6667, 0.0665], ["N", 0.8333, 0.1667, 0.0665], ["Ga", 0.0, 0.5, 0.1068], ["Ga", 0.1667, 0.8333, 0.1068], ["Ga", 0.0, 0.0, 0.1068], ["Ga", 0.1667, 0.3333, 0.1068], ["Ga", 0.3333, 0.6667, 0.1068], ["Ga", 0.3333, 0.1667, 0.1068], ["Ga", 0.5, 0.5, 0.1068], ["Ga", 0.6667, 0.8333, 0.1068], ["Ga", 0.5, 0.0, 0.1068], ["Ga", 0.6667, 0.3333, 0.1068], ["Ga", 0.8333, 0.6667, 0.1068], ["Ga", 0.8333, 0.1667, 0.1068], ["N", 0.1667, 0.6667, 0.1199], ["N", 0.3333, 1.0, 0.1199], ["N", 0.1667, 0.1667, 0.1199], ["N", 0.3333, 0.5, 0.1199], ["N", 0.5, 0.8333, 0.1199], ["N", 0.5, 0.3333, 0.1199], ["N", 0.6667, 0.6667, 0.1199], ["N", 0.8333, 1.0, 0.1199], ["N", 0.6667, 0.1667, 0.1199], ["N", 0.8333, 0.5, 0.1199], ["N", 0.0, 0.8333, 0.1199], ["N", 1.0, 0.3333, 0.1199], ["Ga", 0.1667, 0.6667, 0.1601], ["Ga", 0.3333, 1.0, 0.1601], ["Ga", 0.1667, 0.1667, 0.1601], ["Ga", 0.3333, 0.5, 0.1601], ["Ga", 0.5, 0.8333, 0.1601], ["Ga", 0.5, 0.3333, 0.1601], ["Ga", 0.6667, 0.6667, 0.1601], ["Ga", 0.8333, 1.0, 0.1601], ["Ga", 0.6667, 0.1667, 0.1601], ["Ga", 0.8333, 0.5, 0.1601], ["Ga", 0.0, 0.8333, 0.1601], ["Ga", 1.0, 0.3333, 0.1601], ["N", 0.0, 0.5, 0.1733], ["N", 0.1667, 0.8333, 0.1733], ["N", 0.0, 0.0, 0.1733], ["N", 0.1667, 0.3333, 0.1733], ["N", 0.3333, 0.6667, 0.1733], ["N", 0.3333, 0.1667, 0.1733], ["N", 0.5, 0.5, 0.1733], ["N", 0.6667, 0.8333, 0.1733], ["N", 0.5, 0.0, 0.1733], ["N", 0.6667, 0.3333, 0.1733], ["N", 0.8333, 0.6667, 0.1733], ["N", 0.8333, 0.1667, 0.1733], ["Ga", 0.0, 0.5, 0.2135], ["Ga", 0.1667, 0.8333, 0.2135], ["Ga", 0.0, 0.0, 0.2135], ["Ga", 0.1667, 0.3333, 0.2135], ["Ga", 0.3333, 0.6667, 0.2135], ["Ga", 0.3333, 0.1667, 0.2135], ["Ga", 0.5, 0.5, 0.2135], ["Ga", 0.6667, 0.8333, 0.2135], ["Ga", 0.5, 0.0, 0.2135], ["Ga", 0.6667, 0.3333, 0.2135], ["Ga", 0.8333, 0.6667, 0.2135], ["Ga", 0.8333, 0.1667, 0.2135], ["N", 0.1667, 0.6667, 0.2267], ["N", 0.3333, 1.0, 0.2267], ["N", 0.1667, 0.1667, 0.2267], ["N", 0.3333, 0.5, 0.2267], ["N", 0.5, 0.8333, 0.2267], ["N", 0.5, 0.3333, 0.2267], ["N", 0.6667, 0.6667, 0.2267], ["N", 0.8333, 1.0, 0.2267], ["N", 0.6667, 0.1667, 0.2267], ["N", 0.8333, 0.5, 0.2267], ["N", 0.0, 0.8333, 0.2267], ["N", 1.0, 0.3333, 0.2267], ["H", 0.3333, 1.0, 0.2476], ["H", 0.1667, 0.1667, 0.2476], ["H", 0.3333, 0.5, 0.2476], ["H", 0.5, 0.8333, 0.2476], ["H", 0.6667, 0.6667, 0.2476], ["H", 0.6667, 0.1667, 0.2476], ["H", 0.8333, 0.5, 0.2476], ["H", 0.0, 0.8333, 0.2476], ["H", 1.0, 0.3333, 0.2476], ["N", 0.5114, 0.7561, 0.7818], ["O", 0.5546, 0.9229, 0.7331], ["Al", 0.9897, 0.7143, 0.7071], ["O", 0.8799, 0.2699, 0.7862], ["P", 0.5591, 0.8996, 0.7943], ["P", 0.6995, 0.2185, 0.8751], ["O", 0.7153, 0.8676, 0.9649], ["O", 0.6112, 0.1579, 0.7492], ["N", 0.3091, 0.1615, 0.8792], ["O", 0.8021, 0.1206, 0.7298], ["P", 0.2047, 0.3446, 0.7595], ["P", 0.6474, 0.4967, 0.8034], ["N", 0.3515, 0.1555, 0.6149], ["P", 0.4954, 0.2818, 0.9482], ["P", 0.2754, 0.0075, 0.6298], ["O", 0.0679, 0.6388, 0.9178], ["P", 0.757, 0.051, 0.8407], ["O", 0.8371, 0.1325, 0.9641], ["O", 0.0032, 0.5232, 0.772], ["P", 0.1263, 0.6625, 0.9461], ["N", 0.1961, 0.5532, 0.6713], ["O", 0.1112, 0.3375, 0.6167], ["P", 0.8462, 0.8601, 0.6246], ["N", 0.7383, 0.1779, 0.8462], ["P", 0.0066, 0.4023, 0.791], ["O", 0.1472, 0.4164, 0.7803], ["O", 0.639, 0.9301, 0.8233], ["N", 0.2648, 0.9716, 0.6595], ["O", 0.2895, 0.7079, 0.9473], ["P", 0.8689, 0.6805, 0.8431], ["P", 0.8418, 0.8876, 0.6887], ["O", 0.7283, 0.5511, 0.8319], ["O", 0.9594, 0.3576, 0.6569], ["O", 0.6073, 0.2599, 0.9638], ["O", 0.5418, 0.3403, 0.7545], ["O", 0.9778, 0.0086, 0.9637], ["O", 0.8791, 0.6471, 0.8729], ["P", 0.4197, 0.8686, 0.9338], ["Al", 0.5763, 0.7284, 0.9426], ["O", 0.5762, 0.4536, 0.9484], ["O", 0.3491, 0.923, 0.9168], ["O", 0.8751, 0.7745, 0.6982], ["Al", 0.4516, 0.5387, 0.7207], ["N", 0.5975, 0.2833, 0.7048], ["P", 0.8756, 0.5295, 0.7599], ["O", 0.0518, 0.5354, 0.869], ["O", 0.44, 0.617, 0.6894], ["O", 0.6912, 0.0201, 0.7757], ["O", 0.7897, 0.3994, 0.7411], ["O", 0.0152, 0.3522, 0.704], ["N", 0.4557, 0.9554, 0.7987], ["O", 0.4739, 0.6295, 0.9712], ["O", 0.1803, 0.8873, 0.6114], ["O", 0.4142, 0.8012, 0.6623], ["O", 0.2695, 0.16, 0.826], ["P", 0.6732, 0.0598, 0.7464], ["P", 0.1484, 0.5384, 0.8465], ["Al", 0.9268, 0.5391, 0.8918], ["O", 0.1917, 0.8512, 0.7934], ["O", 0.1172, 0.7779, 0.9623], ["O", 0.6204, 0.32, 0.6145], ["P", 0.3976, 0.8775, 0.7242], ["O", 0.4466, 0.3995, 0.7036], ["Al", 0.3761, 0.2347, 0.7959], ["N", 0.5756, 0.5711, 0.792], ["O", 0.2332, 0.6913, 0.836], ["N", 0.9992, 0.5024, 0.6139], ["O", 0.8347, 0.9974, 0.9225], ["O", 0.3156, 0.149, 0.6974], ["O", 0.4637, 0.4245, 0.6144], ["P", 0.4643, 0.2695, 0.8867], ["O", 0.8972, 0.0684, 0.8268], ["O", 0.4552, 0.9454, 0.6184], ["P", 0.3323, 0.6612, 0.686], ["O", 0.3215, 0.8776, 0.7516], ["O", 0.5221, 0.4206, 0.8858], ["N", 0.5328, 0.8325, 0.9207], ["O", 0.9579, 0.0384, 0.6971], ["O", 0.4792, 0.943, 0.9621], ["Al", 0.6905, 0.9628, 0.9006], ["O", 0.5502, 0.3416, 0.809], ["P", 0.4087, 0.7996, 0.631], ["N", 0.314, 0.7239, 0.7137], ["P", 0.9852, 0.3631, 0.6241], ["O", 0.4942, 0.2329, 0.9184], ["N", 0.3515, 0.2313, 0.962], ["O", 0.8396, 0.7235, 0.6151], ["P", 0.0417, 0.4628, 0.6818], ["N", 0.3579, 0.6674, 0.6148], ["O", 0.3505, 0.0905, 0.7762], ["Al", 0.9709, 0.1822, 0.7163], ["O", 0.2936, 0.4583, 0.7394], ["O", 0.6672, 0.1058, 0.897], ["O", 0.7096, 0.8557, 0.6152], ["O", 0.2825, 0.2969, 0.7776], ["O", 0.0829, 0.223, 0.7448], ["O", 0.807, 0.3575, 0.8863], ["P", 0.6227, 0.7056, 0.7722], ["N", 0.7835, 0.9739, 0.8677], ["P", 0.6209, 0.2985, 0.7365], ["P", 0.4887, 0.3112, 0.6277], ["O", 0.0641, 0.0592, 0.8605], ["O", 0.2237, 0.463, 0.8505], ["O", 0.7852, 0.5213, 0.7844], ["O", 0.8723, 0.8825, 0.6554], ["O", 0.558, 0.2179, 0.8701], ["O", 0.9371, 0.6573, 0.742], ["O", 0.9828, 0.681, 0.8257], ["O", 0.7729, 0.8127, 0.7735], ["O", 0.7976, 0.5248, 0.9198], ["P", 0.2832, 0.9938, 0.6922], ["N", 0.4144, 0.9918, 0.7035], ["O", 0.1449, 0.8827, 0.7048], ["O", 0.0334, 0.4599, 0.8202], ["O", 0.5808, 0.6471, 0.7423], ["N", 0.868, 0.821, 0.8396], ["O", 0.6786, 0.6751, 0.9245], ["P", 0.2229, 0.0834, 0.8534], ["O", 0.6994, 0.8605, 0.6921], ["O", 0.8532, 0.2207, 0.6146], ["N", 0.4851, 0.3015, 0.6589], ["O", 0.0545, 0.5227, 0.9625], ["O", 0.9826, 0.5589, 0.6912], ["O", 0.9756, 0.9875, 0.6122], ["Al", 0.1629, 0.796, 0.8275], ["P", 0.8472, 0.0076, 0.9531], ["P", 0.9102, 0.9669, 0.8498], ["O", 0.1962, 0.9341, 0.8498], ["P", 0.4708, 0.2899, 0.6908], ["O", 0.808, 0.648, 0.9632], ["P", 0.3341, 0.9476, 0.781], ["P", 0.7242, 0.5773, 0.937]]}, "definitions": "The barrier for holes is the channel's valence edge less the insulator's, and that for electrons is the insulator's conduction edge less the channel's. By our own rule, the glass's valence edge passes over one filled level for every 20 anions, which in oxides usually puts it 0.2 to 0.7 eV under the highest, and with nitrogen can put it further. Its conduction edge passes over up to as many empty levels that are spread over fewer than ten atoms.", "notes_on_the_results": {"why_null": "Most of this design's stacks have no gap, so charge can cross their interfaces and pin the line-up. The mean barriers are left null, as are those of each stack with no gap."}, "run_times": ["r²SCAN and HSE06 on the channel's crystal (4 atoms): 11 s on 16 vCPUs (Intel Xeon).", "melt, quench and vibrations of the glass with PET-MAD, 6 runs (108 atoms): 1,962 to 2,296 s each on 4 vCPUs (AMD EPYC).", "r²SCAN relaxation of the glass in the DFT code, 6 runs (108 atoms): 320 to 1,311 s each on 16 vCPUs (AMD EPYC, Intel Xeon).", "levels of the glass in the DFT code, once with HSE06 and twice with dielectric-dependent PBE0, 6 runs (108 atoms): 285 to 756 s each on 16 vCPUs (Intel Xeon).", "melt and quench of the insulator on the channel with PET-MAD, 10 runs (300 atoms): 749 to 3,875 s each on 16 vCPUs (AMD EPYC, Intel Xeon).", "r²SCAN relaxation of the stack in the DFT code, 10 runs (390 atoms): 839 to 1,822 s each on 16 vCPUs (Intel Xeon)."]}